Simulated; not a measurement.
{"material": "K(110) on HfO₂(001) (baddeleyite structure)", "family": "metal films on oxides and halides", "design": {"metal": "K(110)", "substrate": "HfO2(001)"}, "interface": "K(110) on HfO₂(001) (baddeleyite structure)", "metal_structure": "bcc", "model": "A clean film on a clean face, at 0 K. It is strained to a common cell with at least six of its atoms to a layer, and never to a smaller one or a multiple of that, even where the two lattices match, so it usually meets the face at many different sites. The work of adhesion is the work to part them, or twice the metal's surface energy if that is less. The contact angle follows from it by the Young–Dupré equation.", "method": "r²SCAN+rVV10 with PAW at 450 eV, in the DFT code. The learned potential PET-MAD searched for the face's reconstruction and the film's placing, and DFT relaxed the lowest that it found, with the ceramic's lower half held and the film's outer layers rigid. There is no dipole correction. Each material's crystal and surface energy, and an insulator's band edges, were calculated once beforehand, and aren't among this design's timed runs.", "check_against_measurements": {"summary": "The work of adhesion was compared with published wetting, mostly read at second hand (Harding 1970, Ogino 1973, Li 1992, Gladkikh 2015, and others). Nearly all is of liquid drops, whose works were divided by 0.78, the median ratio of the liquids' measured tensions to the calculated surface energies. On 46 pairs, changes were 0.73 J/m² off, against 0.84 for predicting none, but changes of substrate alone were no better than predicting none, and Fe, Co and Ni on silica came out about 1 J/m² too low. So the least change is supported only for a change of metal. A single contact angle, fitted to all pairs, does better, at 0.60. Pairs that reacted in the laboratory were left out, though some are allowed here, such as Ti on MgO. The angle was not scored, and the height and the barrier are unchecked. Three pairs that were found later, on Y₂O₃ and BaTiO₃, were missed by 0.4 to 0.6 J/m², and leave those figures nearly as they are. Only 16 of the listed crystals were compared, so the rest are unchecked, as are films of Sb, Bi and compounds.", "properties": {"work of adhesion": {"bar": "missed, with an error in a change of 0.73 J/m² where at most 0.45 was allowed, and 73% of signs right where 80% were needed", "least_change_taken_as_resolved": "0.8 J/m²"}}, "failed": {"a work of adhesion's change between two substrates": "an error in a change of 0.68 J/m², against a bar of 0.45 and 0.60 for predicting no change"}}, "known_limit": "The work to part is the strained film's, while the metal's surface energy is the unstrained one. The contact angle, the cap on the work of adhesion and any interface energy therefore mix the two, and may be biased where the strain changes the film's area by over 5%, as it does in this cell. The size of that bias wasn't calculated.", "warnings": ["A barrier below about 1 eV may be no barrier at all, since r²SCAN's Fermi level stops near its own conduction edge, which lies up to 0.8 eV below HSE06's."], "caution": "Some of these results are doubtful; see the notes after them.", "work_of_adhesion_J_per_m2": 0.26, "work_to_part_J_per_m2": 0.62, "work_to_part_before_sides_relax_J_per_m2": 0.88, "work_to_part_by_PET_MAD_J_per_m2": 0.71, "given_back_as_sides_relax_J_per_m2": {"film": 0.05, "ceramic": 0.21}, "contact_angle_degrees": 0, "metal_surface_energy_J_per_m2": 0.13, "ceramic_surface_energy_mean_of_both_faces_J_per_m2": 2.01, "first_layer_above_highest_ceramic_atom_angstrom": 2.02, "first_layer_to_nearest_ceramic_atom": {"K–O": {"least_angstrom": 2.53, "mean_angstrom": 2.63, "film_atoms": 7, "film_atoms_near_the_least": 7, "near_means_within_angstrom": 0.35}, "K–Hf": {"least_angstrom": 3.67, "mean_angstrom": 3.82, "film_atoms": 7, "film_atoms_near_the_least": 7, "near_means_within_angstrom": 0.35}}, "in_the_top_angstrom_of_a_cell_of_the_bare_face": "2 O and 1 Hf", "area_angstrom2": 132.0, "film_principal_strains": [-0.0159, -0.0359], "angle_as_laid_between_film_shortest_in_plane_bond_and_face_shortest_repeat_degrees": 9.6, "k_mesh": [4, 2, 1], "electron_barrier_with_HSE06_edges_eV": 0.8, "ceramic_HSE06_gap_on_its_mesh_eV": 5.71, "barrier_range_over_the_middle_atoms_eV": 0.59, "barrier_definition": "The bulk's HSE06 conduction edge, lined up on the electrostatic potential at the slab's middle atoms, less the slab's r²SCAN+rVV10 Fermi level. The range is the span of those atoms' line-ups. That span is between single sites of a thin, relaxed slab, and isn't the mean's error. In 173 test designs the innermost atoms alone moved the mean by at most about 0.25 eV.", "bulk_HSE06_and_r2SCAN_edges_seconds_on_16_CPUs": 60, "crystals": ["HfO₂ is indexed in P21/c, with a = 5.092 Å, b = 5.184 Å, c = 5.259 Å, β = 99.3°, as DFT relaxed it."], "structure_relaxed_by_PET_MAD": {"cell_angstrom": [[5.092, 5.184, 0.0], [-15.277, 10.368, 0.0], [0.0, 0.0, 34.722]], "elements": ["O", "O", "O", "O", "O", "O", "O", "O", "O", "O", "Hf", "Hf", "Hf", "Hf", "Hf", "Hf", "Hf", "Hf", "Hf", "Hf", "O", "O", "O", "O", "O", "O", "O", "O", "O", "O", "O", "O", "O", "O", "O", "O", "O", "O", "O", "O", "Hf", "Hf", "Hf", "Hf", "Hf", "Hf", "Hf", "Hf", "Hf", "Hf", "O", "O", "O", "O", "O", "O", "O", "O", "O", "O", "O", "O", "O", "O", "O", "O", "O", "O", "O", "O", "Hf", "Hf", "Hf", "Hf", "Hf", "Hf", "Hf", "Hf", "Hf", "Hf", "O", "O", "O", "O", "O", "O", "O", "O", "O", "O", "O", "O", "O", "O", "O", "O", "O", "O", "O", "O", "Hf", "Hf", "Hf", "Hf", "Hf", "Hf", "Hf", "Hf", "Hf", "Hf", "O", "O", "O", "O", "O", "O", "O", "O", "O", "O", "K", "K", "K", "K", "K", "K", "K", "K", "K", "K", "K", "K", "K", "K", "K", "K", "K", "K", "K", "K", "K", "K", "K", "K", "K", "K", "K", "K"], "positions_angstrom": [[-8.697, 11.882, 5.5], [-3.605, 6.698, 5.5], [-8.697, 6.698, 5.5], [1.488, 1.514, 5.5], [1.488, 6.698, 5.5], [-11.482, 9.35, 5.854], [-1.298, 9.35, 5.854], [-6.39, 9.35, 5.854], [3.794, 4.166, 5.854], [-1.298, 4.166, 5.854], [-9.917, 10.606, 6.414], [-4.824, 5.422, 6.414], [-4.824, 10.606, 6.414], [-15.009, 10.606, 6.414], [0.268, 5.422, 6.414], [-7.562, 13.13, 6.657], [-2.47, 7.946, 6.657], [-7.562, 7.946, 6.657], [2.623, 2.762, 6.657], [-2.47, 2.762, 6.657], [-6.056, 11.913, 7.155], [-0.964, 6.73, 7.155], [-6.056, 6.73, 7.155], [-11.149, 11.913, 7.155], [-0.964, 1.546, 7.155], [-9.146, 14.238, 7.583], [-4.054, 9.055, 7.583], [-9.146, 9.055, 7.583], [1.038, 3.871, 7.583], [-4.054, 3.871, 7.583], [-8.776, 11.57, 8.057], [-3.684, 6.386, 8.057], [-8.776, 6.386, 8.057], [-13.869, 11.57, 8.057], [1.408, 6.386, 8.057], [-11.92, 8.692, 8.587], [-1.736, 8.692, 8.587], [-6.828, 8.692, 8.587], [3.356, 3.508, 8.587], [-1.736, 3.508, 8.587], [-10.248, 7.555, 8.974], [-0.063, 7.555, 8.974], [-5.155, 7.555, 8.974], [-10.248, 12.739, 8.974], [-0.063, 2.372, 8.974], [-13.104, 10.131, 9.362], [-2.92, 10.131, 9.362], [-8.012, 10.131, 9.362], [2.172, 4.947, 9.362], [-2.92, 4.947, 9.362], [-6.357, 11.295, 9.732], [-1.264, 6.111, 9.732], [-6.357, 6.111, 9.732], [-11.449, 11.295, 9.732], [-1.264, 0.927, 9.732], [-9.597, 14.212, 10.377], [-4.505, 9.028, 10.377], [-9.597, 9.028, 10.377], [0.587, 3.844, 10.377], [-4.505, 3.844, 10.377], [-9.116, 11.681, 10.737], [-4.023, 6.496, 10.732], [-9.116, 6.496, 10.735], [1.07, 1.312, 10.731], [1.07, 6.496, 10.728], [-12.318, 9.395, 11.239], [-2.133, 9.402, 11.238], [-7.225, 9.4, 11.239], [2.96, 4.21, 11.238], [-2.132, 4.216, 11.238], [-5.612, 10.583, 11.589], [-0.515, 5.399, 11.588], [-5.611, 5.398, 11.586], [-10.704, 10.579, 11.59], [4.578, 5.393, 11.59], [-8.45, 13.18, 11.994], [-3.356, 7.997, 11.987], [-8.446, 7.996, 11.991], [1.736, 2.811, 11.99], [-3.353, 2.812, 11.985], [-6.796, 11.995, 12.498], [-1.697, 6.82, 12.476], [-6.787, 6.814, 12.488], [-11.893, 11.988, 12.497], [-1.704, 1.624, 12.48], [-9.908, 14.341, 12.961], [-4.809, 9.169, 12.956], [-9.901, 9.167, 12.956], [0.273, 3.974, 12.963], [-4.808, 3.981, 12.958], [-9.529, 11.727, 13.497], [-4.422, 6.548, 13.493], [-9.518, 6.552, 13.495], [0.65, 1.341, 13.478], [0.659, 6.536, 13.475], [-12.591, 8.87, 13.86], [-2.414, 8.858, 13.849], [-7.502, 8.856, 13.854], [2.682, 3.689, 13.852], [-2.412, 3.672, 13.847], [-11.106, 7.631, 14.315], [-0.909, 7.642, 14.293], [-6.009, 7.631, 14.311], [-11.119, 12.808, 14.316], [-0.924, 2.438, 14.298], [-13.838, 10.173, 14.563], [-3.641, 10.184, 14.544], [-8.728, 10.186, 14.549], [1.437, 4.994, 14.553], [-3.633, 4.999, 14.545], [-7.164, 11.421, 15.278], [-2.066, 6.247, 15.247], [-7.159, 6.231, 15.263], [-12.351, 11.488, 15.295], [2.955, 6.282, 15.266], [-9.98, 8.957, 15.545], [-4.9, 3.783, 15.554], [-4.906, 8.972, 15.546], [-9.975, 14.086, 15.556], [0.231, 3.702, 15.563], [2.624, 6.951, 17.869], [3.616, 11.067, 17.818], [-1.077, 10.343, 17.574], [-1.08, 15.293, 17.603], [-5.521, 14.584, 18.045], [-4.491, 18.853, 18.143], [6.785, 7.699, 17.58], [3.61, 4.761, 21.764], [4.498, 9.103, 21.7], [0.134, 8.432, 21.681], [0.914, 12.924, 21.258], [-3.498, 12.176, 21.306], [-2.822, 16.619, 21.696], [-7.313, 15.981, 21.746], [1.908, 6.655, 25.473], [2.636, 11.098, 25.473], [-1.729, 10.358, 25.473], [-1.002, 14.801, 25.473], [-5.366, 14.061, 25.473], [-4.639, 18.504, 25.473], [6.273, 7.396, 25.473], [3.727, 4.804, 29.222], [4.454, 9.247, 29.222], [0.09, 8.507, 29.222], [0.817, 12.95, 29.222], [-3.548, 12.209, 29.222], [-2.82, 16.653, 29.222], [-7.185, 15.912, 29.222]]}, "structure_relaxed_by_DFT": {"cell_angstrom": [[5.092, 5.184, 0.0], [-15.277, 10.368, 0.0], [0.0, 0.0, 34.722]], "elements": ["O", "O", "O", "O", "O", "O", "O", "O", "O", "O", "Hf", "Hf", "Hf", "Hf", "Hf", "Hf", "Hf", "Hf", "Hf", "Hf", "O", "O", "O", "O", "O", "O", "O", "O", "O", "O", "O", "O", "O", "O", "O", "O", "O", "O", "O", "O", "Hf", "Hf", "Hf", "Hf", "Hf", "Hf", "Hf", "Hf", "Hf", "Hf", "O", "O", "O", "O", "O", "O", "O", "O", "O", "O", "O", "O", "O", "O", "O", "O", "O", "O", "O", "O", "Hf", "Hf", "Hf", "Hf", "Hf", "Hf", "Hf", "Hf", "Hf", "Hf", "O", "O", "O", "O", "O", "O", "O", "O", "O", "O", "O", "O", "O", "O", "O", "O", "O", "O", "O", "O", "Hf", "Hf", "Hf", "Hf", "Hf", "Hf", "Hf", "Hf", "Hf", "Hf", "O", "O", "O", "O", "O", "O", "O", "O", "O", "O", "K", "K", "K", "K", "K", "K", "K", "K", "K", "K", "K", "K", "K", "K", "K", "K", "K", "K", "K", "K", "K", "K", "K", "K", "K", "K", "K", "K"], "positions_angstrom": [[-8.697, 11.882, 5.5], [-3.605, 6.698, 5.5], [-8.697, 6.698, 5.5], [1.488, 1.514, 5.5], [1.488, 6.698, 5.5], [-11.482, 9.35, 5.854], [-1.298, 9.35, 5.854], [-6.39, 9.35, 5.854], [3.794, 4.166, 5.854], [-1.298, 4.166, 5.854], [-9.917, 10.606, 6.414], [-4.824, 5.422, 6.414], [-4.824, 10.606, 6.414], [-15.009, 10.606, 6.414], [0.268, 5.422, 6.414], [-7.562, 13.13, 6.657], [-2.47, 7.946, 6.657], [-7.562, 7.946, 6.657], [2.623, 2.762, 6.657], [-2.47, 2.762, 6.657], [-6.056, 11.913, 7.155], [-0.964, 6.73, 7.155], [-6.056, 6.73, 7.155], [-11.149, 11.913, 7.155], [-0.964, 1.546, 7.155], [-9.146, 14.238, 7.583], [-4.054, 9.055, 7.583], [-9.146, 9.055, 7.583], [1.038, 3.871, 7.583], [-4.054, 3.871, 7.583], [-8.776, 11.57, 8.057], [-3.684, 6.386, 8.057], [-8.776, 6.386, 8.057], [-13.869, 11.57, 8.057], [1.408, 6.386, 8.057], [-11.92, 8.692, 8.587], [-1.736, 8.692, 8.587], [-6.828, 8.692, 8.587], [3.356, 3.508, 8.587], [-1.736, 3.508, 8.587], [-10.248, 7.555, 8.974], [-0.063, 7.555, 8.974], [-5.155, 7.555, 8.974], [-10.248, 12.739, 8.974], [-0.063, 2.372, 8.974], [-13.104, 10.131, 9.362], [-2.92, 10.131, 9.362], [-8.012, 10.131, 9.362], [2.172, 4.947, 9.362], [-2.92, 4.947, 9.362], [-6.357, 11.295, 9.732], [-1.264, 6.111, 9.732], [-6.357, 6.111, 9.732], [-11.449, 11.295, 9.732], [-1.264, 0.927, 9.732], [-9.597, 14.212, 10.377], [-4.505, 9.028, 10.377], [-9.597, 9.028, 10.377], [0.587, 3.844, 10.377], [-4.505, 3.844, 10.377], [-9.132, 11.691, 10.674], [-4.027, 6.509, 10.683], [-9.123, 6.513, 10.673], [1.072, 1.332, 10.681], [1.056, 6.512, 10.646], [-12.344, 9.426, 11.226], [-2.149, 9.413, 11.232], [-7.247, 9.428, 11.229], [2.94, 4.235, 11.239], [-2.155, 4.251, 11.216], [-5.588, 10.588, 11.61], [-0.5, 5.406, 11.608], [-5.604, 5.414, 11.62], [-10.698, 10.59, 11.622], [4.593, 5.416, 11.614], [-8.462, 13.174, 12.007], [-3.328, 7.978, 12.043], [-8.466, 8.014, 12.023], [1.75, 2.82, 12.059], [-3.373, 2.816, 11.986], [-6.782, 12.032, 12.368], [-1.706, 6.783, 12.475], [-6.816, 6.839, 12.397], [-11.908, 11.972, 12.473], [-1.7, 1.68, 12.342], [-9.958, 14.314, 12.915], [-4.837, 9.142, 12.923], [-9.971, 9.155, 12.928], [0.228, 3.975, 12.941], [-4.868, 3.955, 12.919], [-9.55, 11.681, 13.378], [-4.503, 6.502, 13.354], [-9.539, 6.474, 13.371], [0.595, 1.286, 13.347], [0.67, 6.5, 13.303], [-12.676, 8.791, 13.856], [-2.466, 8.769, 13.898], [-7.597, 8.806, 13.866], [2.596, 3.584, 13.922], [-2.489, 3.636, 13.824], [-11.123, 7.575, 14.272], [-0.87, 7.509, 14.394], [-6.082, 7.603, 14.287], [-11.172, 12.706, 14.387], [-0.956, 2.416, 14.247], [-13.947, 10.113, 14.529], [-3.701, 10.111, 14.55], [-8.836, 10.21, 14.61], [1.322, 5.036, 14.587], [-3.732, 4.981, 14.511], [-7.127, 11.32, 15.145], [-2.291, 6.229, 15.204], [-7.187, 6.172, 15.174], [-12.539, 11.425, 15.246], [2.976, 6.22, 15.118], [-10.005, 8.74, 15.478], [-4.95, 3.786, 15.555], [-4.976, 8.864, 15.5], [-10.093, 14.096, 15.526], [0.137, 3.541, 15.526], [2.012, 7.278, 17.405], [3.798, 10.569, 17.443], [-1.226, 10.286, 17.502], [-1.117, 15.234, 17.482], [-5.368, 14.344, 17.932], [-4.386, 18.398, 17.859], [6.707, 7.526, 17.424], [3.801, 4.921, 21.293], [4.63, 9.243, 21.545], [0.285, 8.509, 21.559], [1.063, 12.89, 21.086], [-3.348, 12.156, 21.397], [-2.653, 16.637, 21.614], [-7.128, 15.993, 21.596], [1.966, 6.615, 25.351], [2.694, 11.058, 25.351], [-1.671, 10.318, 25.351], [-0.944, 14.761, 25.351], [-5.308, 14.02, 25.351], [-4.581, 18.464, 25.351], [6.331, 7.355, 25.351], [3.785, 4.764, 29.1], [4.512, 9.207, 29.1], [0.148, 8.466, 29.1], [0.875, 12.91, 29.1], [-3.49, 12.169, 29.1], [-2.762, 16.612, 29.1], [-7.127, 15.872, 29.1]]}, "work_of_adhesion_is_capped": "The calculated work to part is larger than the metal's own work of cohesion, so the work of adhesion is the latter. The work to part is the interface's, and a margin of under about 0.1 J/m² doesn't settle which would break first.", "notes_on_the_results": {"warnings": ["The first layer's atoms have moved sideways against one another by 0.5 Å in rms, so that layer has turned or rearranged under the rest of the film, and the results are for that structure. In PET-MAD this placing takes 0.71 J/m² to part, against a median of 0.71 for all 16."]}, "run_times": ["search of a film's placings with PET-MAD (148 atoms): 193 s on 16 vCPUs (AMD EPYC).", "r²SCAN+rVV10 relaxation of a slab, 5 runs (28 to 148 atoms): 17 to 2,330 s each on 16 vCPUs (AMD EPYC).", "r²SCAN+rVV10 levels of a slab (148 atoms): 284 s on 16 vCPUs (AMD EPYC)."]}